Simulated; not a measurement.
{"formula": "Sn3TeSe8", "space_group": "R-3m", "property": "point defect", "of": {"defect": "interstitial Se"}, "method": {"name": "HSE06 supercell at one k-point, with the atoms held where r²SCAN+rVV10 left them after a search in PBEsol, and corrected for its size", "program": "VASP 6.6.1, with our DFT code for the band gap and the permittivities, our DFT code for the step to the valence-band top, and pydefect 0.10.1 for the correction", "known_error": "This sort of defect wasn't checked systematically, but donors' levels deeper than 0.1 eV were 0.3 eV from measured ones on average, and anion vacancies' 0.5 eV; those tests had no host whose gap r²SCAN closes. Any check of this hybrid's levels against measurement, here or in the notes, used r²SCAN's step from the supercell's highest filled level to the valence-band top. None was repeated with the hybrid's own step, which is used here. That step is calculated in our DFT code, and is taken to be the same in VASP."}, "notes": ["Only its likeliest places were calculated, so a lower one may have been missed. Only the nearest neighbours are listed, so longer bonds may be left out."], "caution": "Some of these results are doubtful; see the notes after them.", "structure": {"cell": {"a": 7.705, "c": 18.905}, "sites": [["Sn", "9d", 0.5, 0, 0.5], ["Te", "3b", 0, 0, 0.5], ["Se", "6c", 0, 0, 0.2492], ["Se", "18h", 0.1618, 0.8382, 0.0815]], "relaxed_in": "r²SCAN+rVV10", "starting_structure": "a calculated one from the Alexandria database"}, "values": {"host_band_gap_eV": 0.3, "stable_charges": [0], "transition_levels": []}, "ground_state": {"method": "r²SCAN+rVV10", "program": "our DFT code", "energy_above_hull_meV_per_atom": 14, "magnetic_order": "none"}, "notes_on_the_results": {"notes": ["Charges from +2 to −2 were calculated, in a supercell of 48 atoms whose images lie 10.9 Å apart. There, at one mean-value k-point, away from Γ, VASP relaxed 17 defect structures with PBEsol, and then, with r²SCAN+rVV10, the best at each charge that the defect held. A relaxation stops, often at its first step in the second functional, once it is predicted to gain under 4 meV more in the first or 8 meV in the second, and that gain is counted. One that runs out of steps may have up to 50 meV left. The size correction (after Kumagai and Oba) uses a static permittivity of 7 to 35 by axis, from our DFT code's perturbation theory with r²SCAN. That functional gives this crystal next to no gap, so the permittivity is a rough one, from a coarse k-mesh that avoids the points of high symmetry.", "VASP then ran HSE06 on three of the defect's structures and on the perfect cell, with the atoms held. Those are the states that were stable in r²SCAN or might become so, and the hybrid hasn't tested any other charge. The valence-band top is the perfect cell's highest level, moved by HSE06's own step from its k-point to the true top, and the gap of 0.3 eV is HSE06's by our DFT code. Spin–orbit coupling is left out, and may narrow that gap by up to a few tenths of an eV. The step from the perfect cell's highest filled level to the valence-band top is 0.28 eV, by two HSE06 runs in our DFT code on r²SCAN+rVV10's structures: the perfect supercell at its one k-point, and the crystal's own cell on a k-mesh. Having only one k-point shifts that level, usually downwards through the exact exchange, and counting the step from it cancels that error.", "The defect is neutral at every Fermi level, with no level found in the gap. No positive state was found to be stable in the gap (though the crossing (+1/0) lies only 0.01 eV inside the valence band). No negative state was found to be stable in the gap.", "Counting from the valence-band top, the study from r²SCAN+rVV10's energies, in the same gap, has no level in the gap.", "At a charge of 0, it has 1 Se at 2.25 Å and 1 Sn at 2.65 Å, and one Se atom has moved 1.0 Å away from it.", "The remaining notes are on the crystal's structure and ground state.", "The crystal's relaxation began in space group C2/m with 12 atoms in the primitive cell, and ended within 0.03 Å of the higher symmetry of space group R-3m.", "The ground state's bands, in r²SCAN+rVV10, touch or overlap only slightly, and that functional can close a real gap."]}, "run_times": {"this_property": ["Our DFT code, r²SCAN single point, 2 runs (12 atoms): 13 s (3×3×3 k-mesh) and 33 s (5×5×5 k-mesh) on 4 vCPUs (Intel Xeon).", "Our DFT code, r²SCAN single point (12 atoms, 300 k-points): 24 s on 16 vCPUs (Intel Xeon).", "Our DFT code, r²SCAN single point with band energies, 3 runs (12 atoms, 5×5×5 k-mesh): from 11 s (bands at 30 k-points) to 26 s (bands at 240 k-points) on 16 vCPUs (Intel Xeon), summing to 50 s.", "Our DFT code, r²SCAN single point with band energies (12 atoms, 4×4×4 k-mesh, bands at 4 k-points): 20 s on 4 vCPUs (Intel Xeon).", "Our DFT code, HSE06 single point with band energies (12 atoms, 48 k-points, bands at 2 k-points): 3.5 min on 16 vCPUs (Intel Xeon).", "Our DFT code, r²SCAN DFPT permittivity and Born charges with their ground state (12 atoms, 3×3×3 k-mesh): 4.4 min on 16 vCPUs (Intel Xeon).", "Our DFT code, r²SCAN DFPT Γ-point phonons with their ground state (12 atoms, 3×3×3 k-mesh): 14 min on 16 vCPUs (Intel Xeon).", "pydefect, finite-size charge corrections, 15 runs: 2 to 3 s each on 4 vCPUs, summing to 35 s.", "Our DFT code, HSE06 single point of the perfect supercell for the step to the valence-band top (48 atoms, 1 k-point): 42 s on 16 vCPUs (Intel Xeon).", "Our DFT code, HSE06 single point with band edges for the step to the valence-band top (12 atoms, 80 k-points): 95 s on 16 vCPUs (Intel Xeon).", "Its runs, timed or not, include those on the perfect crystal, and the semilocal search for the defect's structures."]}}